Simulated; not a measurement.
{"formula": "CuSnIrS4", "space_group": "Imma", "property": "surface energy and band edges", "of": {"face": "(1 0 3)", "terminations": ["Cu, with 2 S at 1.30 Å beneath it as cut", "2 S, with Cu at 0.27 Å, SnIr2 at 0.67 Å and 2 S at 1.35 Å beneath it as cut"]}, "method": {"name": "r²SCAN on a slab, with HSE06 for the band edges that are marked so", "program": "dft", "known_error": "In our tests on ten faces, ionisation energies were on average 0.4 eV off in HSE06 and 0.8 in r²SCAN, and up to 1.1 and 1.7 too low (MgO), and seven faces' affinities 0.3 and 0.4 eV off on average, and up to 0.9 and 1.2; the surface energy is untested."}, "notes": ["The band edges given are the crystal's own.", "The surface stress is rough: in our test on one face of a metal, it went from 0.8 to 1.9 N/m with the mesh and the thickness.", "The cut isn't flat, but goes round some atoms.", "The cut breaks 5.8 Sn–S (2.54 to 2.56 Å), 4.6 Cu–S (2.36 Å) and 2.3 Ir–S (2.38 Å) bonds per nm², for the two new faces together.", "The slab's two sides differ, so its energy and stress are their means, and any pair of numbers is in the order of the terminations.", "The slab is bare and stoichiometric. A learned potential (PET-OMat) chose its cut and starting positions, from which r²SCAN relaxed it, with its middle held. A reconstruction may have been missed.", "The values leave out spin–orbit coupling.", "The remaining notes are on the crystal's structure and ground state.", "r²SCAN puts Cu's and Ag's filled d levels too high, so such a compound's gap is typically 0.6 to 1.1 eV too narrow, and can close."], "caution": "Some of these results are doubtful; see the notes after them.", "values": {"mean_surface_energy_J_per_m2": 0.73, "ionisation_energy_eV": [5.54, 5.19], "electron_affinity_eV": [4.62, 4.27], "ionisation_energy_hse06_eV": [6.0, 5.64], "electron_affinity_hse06_eV": [4.46, 4.1], "work_function_eV": [5.39, 5.04], "mean_tensile_surface_stress_averaged_over_directions_N_per_m": 0.4, "outer_atoms_move_out_from_slab_middle_A": [{"Cu": -1.75}, {"S": -0.06}]}, "structure": {"cell": {"a": 7.199, "b": 7.225, "c": 10.12}, "sites": [["Cu", "4e", 0, 0.25, 0.6223], ["Sn", "4c", 0.25, 0.25, 0.25], ["Ir", "4a", 0, 0, 0], ["S", "8h", 0, 0.0011, 0.7647], ["S", "8i", 0.2207, 0.25, 0.0003]], "relaxed_in": "r²SCAN", "starting_structure": "a calculated one from the Alexandria database", "slab": {"atoms": 84, "thickness_A": 18.3, "surface_cell": {"a": 7.22, "b": 12.46, "gamma": 73.1}}}, "ground_state": {"method": "r²SCAN", "program": "dft", "energy_above_hull_meV_per_atom": 0, "magnetic_order": "none"}, "notes_on_the_results": {"notes": ["Relaxing forms new Cu–Cu bonds of 2.50 Å.", "It moves Cu atoms by up to 2.0 Å, so the values are of a face that has rearranged, and may no longer end as it was cut.", "The slab has no gap, because its faces have states of their own or charge passes between them. Moments or a larger reconstruction could open a gap and lower the energy.", "The band edges in HSE06 rest on its gap for the crystal, of 1.54 eV. In our tests on eight semiconductors of Ru or Ir, HSE06's gaps were 0.3 eV wider than measured on average, and r²SCAN's were the nearer in six.", "HSE06 was run on a mesh that is coarse for a slab with no gap, so its band edges are less sure."]}, "run_times": {"this_property": ["The learned potential PET-OMat, first guess at the structure, which DFT may not use (14 atoms): 8 s on 4 vCPUs (AMD EPYC).", "The learned potential PET-OMat, screening and relaxations of candidate slabs, 3 runs (at most 128 atoms): from 91 s (1 face) to 7.6 min (12 faces) on 16 vCPUs (AMD EPYC), summing to 12 min.", "r²SCAN single point, 22 runs: from 29 s (56 atoms, 6 k-points, cell with vacuum) to 5.9 min (70 atoms, 48 k-points, cell with vacuum) on 16 vCPUs, summing to 52 min.", "r²SCAN single point, 6 runs: from 24 s (14 atoms, 192 k-points) to 69 s (42 atoms, 6 k-points, cell with vacuum) on 4 vCPUs (Intel Xeon), summing to 4.6 min.", "r²SCAN relaxation in a fixed cell, 15 runs (cell with vacuum): from 26 s (28 atoms, 36 k-points, 5 steps) to 5.5 min (56 atoms, 15 k-points, 6 steps) on 16 vCPUs, summing to 28 min.", "HSE06 single point with band energies (14 atoms, 4×4×4 k-mesh, bands at 2 k-points): 43 s on 16 vCPUs (AMD EPYC).", "r²SCAN single point with band energies (14 atoms, 4×4×4 k-mesh, bands at 1 k-point): 16 s on 4 vCPUs (Intel Xeon).", "r²SCAN single point with band energies (84 atoms, 40 k-points, bands at 17 k-points, cell with vacuum): 5.7 min on 16 vCPUs (Intel Xeon).", "HSE06 single point, 5 runs (cell with vacuum): from 2.2 min (42 atoms, 6 k-points) to 8.8 min (56 atoms, 9 k-points) on 16 vCPUs (Intel Xeon), summing to 25 min.", "Together these used 33 vCPU-hours.", "These runs were for 5 cuts of its faces together."]}}